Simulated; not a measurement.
{"title": "A matched pair for the selective deposition of Mo: Mo(CO)₆, with no inhibitor, on NH-covered TaN and on SiO₂", "precursor": "Mo(CO)₆ [hexacarbonylmolybdenum]", "co-reactant": "H₂ [hydrogen]", "series": ["Selective deposition: Mo(CO)₆ [hexacarbonylmolybdenum], with no inhibitor, on two surfaces. The first is each member in turn, and the second is amorphous SiO₂ with 4.1 OH per nm²", "Selective deposition: each precursor, with no inhibitor, on two surfaces. The first is θ-TaN(0001), with a full layer of NH in the places of the next N, and the second is amorphous SiO₂ with 4.1 OH per nm²"], "method": "Plane-wave PAW DFT, on periodic slabs. Learned potentials quenched any glass and proposed the poses and paths, and r²SCAN+rVV10 refined the lowest, so it gives the structures, bond lengths and charges. The other functionals' energies are single points on those structures, with hybrids only where the slab has a gap. A lower pose or path may exist, and only a few sorts of first reaction were searched.", "known_errors": "Such calculations failed our test of whether they predict a measured selectivity. A kinetic rule, which we fixed beforehand, turned their energies into a call of growth on one surface, on the other, or with no selectivity. It was right for 22 of 50 published cases (44%), where always saying “no selectivity” is right for 25. Of the 25 selective cases it got 6 and had 3 backwards, and it called 9 of the other 25 selective. Where all the functionals agreed it was right for 19 of 38. On 24 further cases it got 11, as does that same guess. This tests the slabs, the energies and that rule together, and says nothing of any one energy's accuracy. The simpler comparisons of rates that are given here weren't tested themselves, and neither they nor the methods' agreement should be read as a forecast of whether or where a film grows. Each surface is one small, ideal patch, which is taken to stay as it is. A rate is that of the most reactive site that was found, however scarce, so a face with few such sites can seem as reactive as one with many. Steps, grain boundaries, dirt, later reactions, the precursor's decomposition in the gas and the growth of nuclei are left out, so a ratio of first steps' rates isn't a film's selectivity. This method's transition states missed our check against measurements: r²SCAN+rVV10 put 18 of 19, mostly of small molecules on silicon and metals, lower against the gas than experiments do, and was off by 0.38 eV on average (76% of their mean size, or 3.7 decades in a rate at 250 °C), and rev-vdW-DF2 by 0.30 eV (59%). A second check judged r²SCAN+rVV10's mean errors by pass marks that we fixed beforehand. Its measurements are mostly of small molecules, and its desorptions mostly of weakly bound ones, near 200 K. The 55 free-energy barriers to desorption from metals were 22% off, mostly too high, which passes, but is no better than guessing one value for all (rev-vdW-DF2 was 30% off, mostly too low, and misses). Without Au and Ag r²SCAN+rVV10's error is 32%, which would miss. The 31 on bare oxides and graphite were 18% off, which passes (rev-vdW-DF2 was 29% off, and misses). The 20 prefactors of desorption were 1.5 decades off, mostly too high, which only just passes, but is no better than guessing one value for all. The 16 free-energy barriers to a first reaction on metals were 26% off, mostly too low, which misses (rev-vdW-DF2 was 26% off, mostly too low, and misses). The 14 free-energy barriers to a layer's decomposition on metals were 51% off, mostly too high, which misses, and is no better than guessing one value for all (rev-vdW-DF2 was 50% off, and misses). The worst was four times too high, in a perfect layer that left its fragments no free site, and 3 more layers gave no value. The 10 chances that a precursor reacts at a collision were 4.2 decades off, too high in 8, which misses, and is no better than guessing one value for all (rev-vdW-DF2 was 4.0 decades off, too high in 8, and misses). About half of those references are our estimates from the dose that saturates a face, whereas the calculation is for its best site. The 12 chances that H₂ or CH₄ reacts at a collision with a metal were 1.6 decades off, too high in 12, which passes (rev-vdW-DF2 was 1.0 decades off, too high in 10, and passes). The 43 full layers' densities were 27% off, which misses. On metals the outcome was right for 42 of 43 molecules that react on heating, and 18 of 27 that leave whole, which misses. Another 5 of its slowest cases hadn't ended. No rate was checked for a precursor of Mo, Ru or Hf, on a native oxide, or for any precursor on a layer. The SiO₂ slab isn't in its lowest form. The values here count from the slab as it was prepared, unless they say otherwise.", "definitions": "Energies are electronic ones, in eV, with no zero-point term. A binding energy, a top and a reaction energy count from the surface and the molecule apart, and are negative where they lie lower. A reaction's top is its highest saddle, or what stands in for one, and its products may lie higher still. Its barrier is that top above the whole molecule's bound state, as it's given. No barrier was searched between that state and the gas or a path's start, so the desorption barrier is taken as the binding's size. A reaction's values are those of the site where its path was followed, and its product may lie lower at another. A table of the fastest reaction's rates takes each method's own fastest at each temperature. A star marks what is bound to the surface, and ·H a molecule or ligand that has taken up a hydrogen.", "rates": {"about": "Rates are by transition-state theory, from each named method's energies on r²SCAN+rVV10's structures, with a value for each temperature. The spread is the range of the methods' logarithms. rev-vdW-DF2 and optB88-vdW are close kin, so their agreement shows little. Gases are ideal, with their translation, rigid rotation, symmetry number and spin. Calculated vibrations are r²SCAN+rVV10's harmonic ones, of the whole molecule and of the surface's light atoms that it engages. A small imaginary one counts as real, and any under 50 cm⁻¹ is raised to that. Every site is taken to cover 0.2 nm², to match the calculated one, to ignore its neighbours and to trap each molecule that strikes it while it's empty. Desorption follows from that by detailed balance. “At once” marks a constant over kT/h, about 10¹³ s⁻¹, where this theory fails and no spread is given. A reaction's rate is how fast an unreacted site is converted for good, if that were its only reaction. A product can fall back until its by-product leaves, or until a further step uses it up, which is assumed to take a second. Only the time that a site spends unreacted is counted, so a rate can exceed that step's. The rate includes the wait for a molecule, so it can't exceed the collisions, and methods that all reach that limit may still differ on the barrier. Tunnelling, other conformers and a weakly bound molecule's free gliding are left out, so the spread isn't the whole error. These are single steps on an ideal face, and not rates of growth.", "celsius": [150, 250, 350], "pressures_Pa": {"precursor": 10, "co-reactant": 100}}, "surfaces": {"NH-covered TaN": {"is": "θ-TaN(0001), with a full layer of NH in the places of the next N", "note": "θ-TaN has the structure of WC, and isn't the usual hexagonal phase, ε. Barrier films are mostly cubic or amorphous. The full, ordered layer is an idealised ending.", "work_function_eV": {"r²SCAN+rVV10": 2.92}}, "SiO₂": {"is": "amorphous SiO₂ with 4.1 OH per nm²", "note": "This is one patch of 1.5 nm² of one glass, whose sites differ from each other and from other patches'. It has strained small rings, and hollows about 5 Å deep.", "slab's_band_edges_from_the_vacuum_eV": {"r²SCAN+rVV10": {"highest_filled": -8.15, "lowest_empty": -1.93}, "HSE06-D3(BJ)": {"highest_filled": -9.09, "lowest_empty": -1.75}}}}, "precursor_on_the_clean_surfaces": {"NH-covered TaN": {"cell": "0.89 nm², 108 atoms before the gas, 3×3 k-points and 540 eV", "whole_molecule": {"held_by": "no bond or hydrogen bond, going by distances", "shortest_distances_Å": {"its O to the face's H": 2.45}, "bader_charge_of_the_bound_molecule_e": -0.06, "binding_energy_eV": {"r²SCAN+rVV10": -0.46, "rev-vdW-DF2": -0.35, "optB88-vdW": -0.52, "spread": "0.17 eV (37%)"}, "vibrations": "calculated", "desorption": {"log10_rate_constant_per_second": {"r²SCAN+rVV10": [12.3, "at once", "at once"], "rev-vdW-DF2": ["at once", "at once", "at once"], "optB88-vdW": [11.5, 12.5, "at once"]}}}, "fastest_reaction_by_r²SCAN+rVV10_at_250_C": {"equation": "Mo(CO)₆ → Mo(CO)₅* + CO", "doubts": ["Some of these results are doubtful; see the notes after them."], "sort": "loss of its CO to the gas", "lengths_at_its_top_Å": {"Mo–C, parting": 3.38}, "barrier_eV": {"r²SCAN+rVV10": 1.38, "rev-vdW-DF2": 1.36, "optB88-vdW": 1.29, "spread": "0.09 eV (7%)"}, "top_eV": {"r²SCAN+rVV10": 0.91, "rev-vdW-DF2": 1.01, "optB88-vdW": 0.77, "spread": "0.24 eV (26%)"}, "reaction_energy_with_the_by_product_in_the_gas_eV": {"r²SCAN+rVV10": 0.69, "rev-vdW-DF2": 0.82, "optB88-vdW": 0.62, "spread": "0.20 eV (29%)"}, "desorption_barrier_of_the_by_product_eV": {"r²SCAN+rVV10": 0.22, "rev-vdW-DF2": 0.19, "optB88-vdW": 0.27, "spread": "0.08 eV (36%)"}, "vibrations": "calculated", "log10_prefactor_per_second_at_250_C": 13.9, "notes_on_the_results": {"doubts": ["Its product is a neutral MoC₅O₅ with no bond to the face, which could desorb. That wasn't calculated, so its rate isn't that of anything's staying, and leaves out any escape before that product falls back."]}}, "log10_rate_of_the_fastest_reaction_per_site_per_second": {"r²SCAN+rVV10": [-10.3, -8.1, -6.6], "rev-vdW-DF2": [-11.5, -9.0, -7.4], "optB88-vdW": [-8.6, -6.7, -5.4], "spread": [2.9, 2.3, 2.0]}}, "SiO₂": {"cell": "1.45 nm², 101 atoms before the gas, 1×1 k-points and 540 eV", "whole_molecule": {"held_by": "2 hydrogen bonds between its O and the face's H", "shortest_distances_Å": {"its O to the face's H": 1.9}, "bader_charge_of_the_bound_molecule_e": 0.0, "binding_energy_eV": {"r²SCAN+rVV10": -0.76, "rev-vdW-DF2": -0.64, "optB88-vdW": -0.95, "HSE06-D3(BJ)": -0.89, "ωB97M-V": -0.78, "spread": "0.31 eV (41%)"}, "vibrations": "calculated", "desorption": {"log10_prefactor_per_second_at_250_C": 17.6, "log10_rate_constant_per_second": {"r²SCAN+rVV10": [9.9, 11.4, 12.3], "rev-vdW-DF2": [11.3, 12.5, "at once"], "optB88-vdW": [7.5, 9.5, 10.8], "HSE06-D3(BJ)": [8.3, 10.1, 11.3], "ωB97M-V": [9.6, 11.1, 12.2], "spread": [3.8, 3.0, null]}}}, "fastest_reaction_by_r²SCAN+rVV10_at_250_C": {"equation": "Mo(CO)₆ → Mo(CO)₅* + CO", "sort": "loss of its CO to the gas", "lengths_at_its_top_Å": {"Mo–C, parting": 3.02, "Mo–O, forming": 2.88}, "barrier_eV": {"r²SCAN+rVV10": 1.13, "rev-vdW-DF2": 1.16, "optB88-vdW": 1.09, "HSE06-D3(BJ)": 1.14, "ωB97M-V": 0.99, "spread": "0.17 eV (15%)"}, "top_eV": {"r²SCAN+rVV10": 0.37, "rev-vdW-DF2": 0.52, "optB88-vdW": 0.14, "HSE06-D3(BJ)": 0.25, "ωB97M-V": 0.22, "spread": "0.38 eV (103%)"}, "reaction_energy_with_the_by_product_in_the_gas_eV": {"r²SCAN+rVV10": 0.25, "rev-vdW-DF2": 0.41, "optB88-vdW": 0.06, "HSE06-D3(BJ)": 0.16, "ωB97M-V": 0.05, "spread": "0.36 eV (144%)"}, "desorption_barrier_of_the_by_product_eV": {"r²SCAN+rVV10": 0.11, "rev-vdW-DF2": 0.09, "optB88-vdW": 0.14, "HSE06-D3(BJ)": 0.12, "ωB97M-V": 0.11, "spread": "0.05 eV (45%)"}, "vibrations": "calculated", "log10_prefactor_per_second_at_250_C": 13.3}, "log10_rate_of_the_fastest_reaction_per_site_per_second": {"r²SCAN+rVV10": [-5.7, -4.7, -4.0], "rev-vdW-DF2": [-7.4, -6.1, -5.2], "optB88-vdW": [-2.9, -2.5, -2.1], "HSE06-D3(BJ)": [-4.2, -3.5, -3.0], "ωB97M-V": [-3.8, -3.2, -2.7], "spread": [4.5, 3.6, 3.1]}}}, "co_reactant_on_the_clean_surface": {"NH-covered TaN": {"cell": "0.89 nm², 108 atoms before the gas, 3×3 k-points and 510 eV", "whole_molecule": {"held_by": "no bond or hydrogen bond, going by distances", "shortest_distances_Å": {"its H to the face's H": 2.27}, "bader_charge_of_the_bound_molecule_e": 0.0, "binding_energy_eV": {"r²SCAN+rVV10": -0.06, "rev-vdW-DF2": -0.05, "optB88-vdW": -0.07, "spread": "0.02 eV"}, "vibrations": "calculated", "desorption": {"log10_rate_constant_per_second": {"r²SCAN+rVV10": ["at once", "at once", 13.0], "rev-vdW-DF2": ["at once", "at once", 13.0], "optB88-vdW": ["at once", 12.9, 12.9], "spread": [null, null, 0.1]}}}, "reactions": "None was found, of the sorts that are searched."}}, "co_reactant_on_what_the_precursor_leaves_at_250_C": {"SiO₂": {"the_fragment": "It's the product of Mo(CO)₆ → Mo(CO)₅* + CO. The fragment is taken as given. By r²SCAN+rVV10 at 250 °C and 10 Pa it forms at 10^-4.7 s⁻¹ for each site. An atom that is called the face's may be the fragment's.", "cell": "1.45 nm², 112 atoms before the gas, 1×1 k-points and 540 eV", "doubts": ["Some of these results are doubtful; see the notes after them."], "whole_molecule": {"held_by": "no bond or hydrogen bond, going by distances", "shortest_distances_Å": {"its H to the face's Si": 3.43}, "bader_charge_of_the_bound_molecule_e": 0.0, "binding_energy_eV": {"r²SCAN+rVV10": -0.07, "rev-vdW-DF2": -0.12, "optB88-vdW": -0.1, "HSE06-D3(BJ)": -0.1, "ωB97M-V": -0.05, "spread": "0.07 eV"}, "vibrations": "calculated", "desorption": {"log10_prefactor_per_second_at_250_C": 11.3, "log10_rate_constant_per_second": {"r²SCAN+rVV10": [11.5, 11.5, 11.5], "rev-vdW-DF2": [10.9, 11.0, 11.0], "optB88-vdW": [11.2, 11.2, 11.2], "HSE06-D3(BJ)": [11.1, 11.2, 11.2], "ωB97M-V": [11.7, 11.7, 11.6], "spread": [0.8, 0.7, 0.6]}}}, "fastest_reaction_by_r²SCAN+rVV10_at_250_C": {"equation": "Mo(CO)₅* + H₂ → Mo(CO)₅(H₂), which leaves the face", "sort": "displacement of the whole fragment from the face", "lengths_at_its_top_Å": {"Mo–O, parting": 3.05, "Mo–H, forming": 2.65}, "barrier_eV": {"r²SCAN+rVV10": 0.42, "rev-vdW-DF2": 0.44, "optB88-vdW": 0.45, "HSE06-D3(BJ)": 0.39, "ωB97M-V": 0.41, "spread": "0.06 eV (14%)"}, "top_eV": {"r²SCAN+rVV10": 0.35, "rev-vdW-DF2": 0.31, "optB88-vdW": 0.36, "HSE06-D3(BJ)": 0.29, "ωB97M-V": 0.36, "spread": "0.07 eV (20%)"}, "reaction_energy_with_the_by_product_in_the_gas_eV": {"r²SCAN+rVV10": 0.83, "rev-vdW-DF2": 0.69, "optB88-vdW": 1.06, "HSE06-D3(BJ)": 0.88, "ωB97M-V": 0.79, "spread": "0.37 eV (45%)"}, "desorption_barrier_of_the_by_product_eV": {"r²SCAN+rVV10": 0.82, "rev-vdW-DF2": 0.72, "optB88-vdW": 0.97, "HSE06-D3(BJ)": 0.97, "ωB97M-V": 0.81, "spread": "0.25 eV (30%)"}, "vibrations": "calculated", "log10_prefactor_per_second_at_250_C": 10.7}, "log10_rate_of_the_fastest_reaction_per_site_per_second": {"r²SCAN+rVV10": [0.0, 1.2, 1.9], "rev-vdW-DF2": [0.7, 1.6, 2.2], "optB88-vdW": [-2.5, -0.1, 1.4], "HSE06-D3(BJ)": [-0.3, 1.5, 2.3], "ωB97M-V": [0.1, 1.2, 1.9], "spread": [3.2, 1.7, 0.9]}, "other_reactions": [{"equation": "Mo(CO)₅* + H₂ → Mo(CO)₄(H₂)* + CO", "doubts": ["Some of these results are doubtful; see the notes after them."], "r²SCAN+rVV10": {"top_eV": 1.08, "reaction_energy_with_the_by_product_in_the_gas_eV": 0.98}, "notes_on_the_results": {"doubts": ["Its saddle is DFT's version of a proposed path's top, and wasn't joined to the reactants and the product, so a higher one may lie on the way."]}}], "notes_on_the_results": {"doubts": ["D3's coefficients for Mo switch near these structures, by a step of about 0.08 eV for each such atom, so HSE06-D3(BJ)'s values are less sure."]}}}, "comparison": {"about": "These are calculated steps on ideal slabs, and no forecast of whether or where a film grows, even where the methods agree. A rule that we built on such steps called 22 of 50 published cases of selective deposition rightly (44%), where always saying “no selectivity” gets 25. What follows comes from the same states as the rates above. The precursor's uptake is how often an empty site gains it for at least a second. Where the bound molecule stays that long, every collision is assumed to count, less any that a calculated saddle before that state turns back. Otherwise it's the collisions times the chance of its likeliest reaction that leaves its central atom there. It has a range where a product can fall back or carry that atom off, or where the whole molecule, if it ignored its neighbours, would fill most sites but leaves within a second, as the further step that uses that state up takes a second or no time. Where r²SCAN+rVV10 has a by-product leave within that second, its calculated exit is the further step, and gives no range.", "at_250_C": "By r²SCAN+rVV10, on NH-covered TaN the precursor soon desorbs, and has no reaction, as far as our few DFT runs show, that leaves its central atom there. On SiO₂ the precursor is taken up by reacting (Mo(CO)₆ → Mo(CO)₅* + CO), at about 10^-5 s⁻¹."}, "run_times": {"about": "Measured hours of all the calculations that this pair draws on, most of which other records share. A card is a GPU.", "programs": ["dft", "dft", "PET-MAD-S 1.6.0", "simple-dftd3 1.7"], "r²SCAN+rVV10": {"core_hours": 1393.68}, "rev-vdW-DF2": {"core_hours": 77.97}, "optB88-vdW": {"core_hours": 56.16}, "HSE06-D3(BJ)": {"core_hours": 7.72, "card_hours": 0.04}, "ωB97M-V": {"core_hours": 40.62, "card_hours": 0.08}, "searches, and other runs": {"core_hours": 144.6, "card_hours": 0.1}}}